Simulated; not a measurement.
{"formula": "Ni2TiIn", "space_group": "Fm-3m", "property": "relaxed structure and ground state", "method": {"name": "PBE", "program": "dft", "in_general": "The crystal is relaxed with density functional theory in a plane-wave PAW code, using PBE, a GGA functional, with spin. DFT starts from a learned potential's guess (PET-MAD or PET-OMat) where that lies near the starting structure, and from the starting structure too where the guess goes far. A few collinear magnetic orders are tried wherever a moment survives, and the relaxation keeps the starting symmetry unless such an order lowers it. All this is at 0 K, for perfectly ordered crystals, without zero-point energy, spin–orbit coupling, a Hubbard U or long-range dispersion forces."}, "values": {"volume_Å3_per_atom": 14.38, "density_g_per_cm3": 8.09, "formation_energy_eV_per_atom": -0.344, "band_gap_eV": 0.0, "magnetic_order": "none"}, "structure": {"cell": {"a": 6.127}, "sites": [["Ni", "8c", 0.25, 0.25, 0.25], ["Ti", "4a", 0, 0, 0], ["In", "4b", 0.5, 0.5, 0.5]], "relaxed_in": "PBE", "starting_structure": "a calculated one from the Materials Project", "before_relaxation": {"space_group": "Fm-3m", "cell": {"a": 6.126}, "sites": [["Ni", "8c", 0.25, 0.25, 0.25], ["Ti", "4a", 0, 0, 0], ["In", "4b", 0.5, 0.5, 0.5]]}}, "notes_on_the_results": {"notes": ["Relaxed Ni₂TiIn: space group Fm-3m, 4 atoms in the primitive cell, 14.38 Å³ per atom, 8.09 g/cm³", "Neighbours: Ni has 4 In at 2.65 Å, 4 Ti at 2.65 Å and 6 Ni at 3.06 Å. Ti has 8 Ni at 2.65 Å and 6 In at 3.06 Å. In has 8 Ni at 2.65 Å and 6 Ti at 3.06 Å.", "Formation energy: −0.344 eV per atom, from ferromagnetic fcc Ni (space group Fm-3m), hcp Ti (space group P6_3/mmc) and tetragonal In (space group I4/mmm).", "Magnetism: no moments. No lower state came from starting with parallel or opposed spins.", "Band gap (PBE): none, so it is a metal. The density of states at the Fermi level, averaged over about 0.1 eV, is 0.95 per eV per atom."]}, "run_times": {"this_calculation": ["PBE single point, 15 runs: from 3 s (4 atoms, 8×8×8 k-mesh, light settings) to 10 s (4 atoms, 8×8×8 k-mesh, spin-polarised, light settings) on 4 vCPUs (AMD EPYC), summing to 83 s.", "PBE relaxation, 2 runs (4 atoms): 5 s (9×9×9 k-mesh, 5 steps) and 12 s (15×15×15 k-mesh, 4 steps) on 4 vCPUs (AMD EPYC).", "PBE single point with band energies (4 atoms, 9×9×9 k-mesh, bands at 132 k-points): 4 s on 4 vCPUs (AMD EPYC).", "Together these used 6.9 vCPU-minutes."]}}